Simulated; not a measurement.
{"formula": "MnBr2Cl", "space_group": "Pnna", "property": "orbital make-up of the electronic states", "method": {"name": "r²SCAN+U+rVV10 (U = 1.7 eV on Mn), with Löwdin's projections of the states", "program": "our DFT code", "known_error": "In our tests on eleven compounds of Cr to Ni, VASP's U, which acts on other orbitals than our DFT code's, gave the d states 1 to 9 points more of the valence edge, in one made the lowest empty state another band's, and moved the d states' centre up by up to 0.4 eV and the anion's p down by up to 0.6 in the five where those were compared, while another choice of orbitals often changes a share by 10 to 60% of itself."}, "notes": ["Our DFT code projects the states on free atoms' orbitals, made orthogonal by Löwdin's method, and our own script averages over energy, so counts and shares are approximate.", "A shell's centre is the mean energy of the middle 80% of its filled states, over all its element's atoms, and its marks are the means around their 10% and 90% points. Its count includes its share of the bonds, so a formally empty shell has one too.", "Energies are from the Fermi level, and states are counted down to −12 eV, or −17 for Br 4p and Cl 3p. A shell may have gaps between its marks, so its centre is a mean and needn't be a level. Weight in a distant band can pull a mark far out, and the centre too.", "The U lowers the filled states of the shell that it acts on and raises the empty ones, so these figures depend on its size.", "Densities of states are of both spins, and are converged to about 5%, except beside narrow peaks and in dips. Those at the Fermi level are averaged over about 0.1 eV, so beside a steep edge they take in its tail.", "The rest of the states lies in shells that aren't named, such as most elements' outer s, or in no orbital, as between the atoms. Most metals' empty p shells aren't projected on, so their neighbours' counts and shares take in part of that weight.", "These states are calculated without spin–orbit coupling, which would split Br 4p.", "The remaining notes are on the crystal's structure and ground state.", "r²SCAN+U+rVV10 can choose the wrong magnetic order, or give one to a crystal that really has none."], "caution": "The crystal's structure or ground state is in some doubt; see the notes after the results.", "structure": {"cell": {"a": 6.312, "b": 5.973, "c": 10.803}, "sites": [["Mn", "4c", 0.25, 0, 0.0971], ["Br", "8e", 0.0693, 0.2369, 0.9181], ["Cl", "4d", 0.0943, 0.25, 0.25]], "relaxed_in": "r²SCAN+U+rVV10 (U = 1.7 eV on Mn)", "starting_structure": "a calculated one from the Alexandria database"}, "values": {"filled_shells": {"Mn 3d": {"electrons_per_atom": 5.1, "centre_eV": -4.03, "lower_mark_eV": -5.0, "upper_mark_eV": -1.8}, "Br 4p": {"electrons_per_atom": 5.3, "centre_eV": -2.29, "lower_mark_eV": -4.3, "upper_mark_eV": -0.7}, "Cl 3p": {"electrons_per_atom": 5.5, "centre_eV": -2.48, "lower_mark_eV": -4.7, "upper_mark_eV": -1.0}}, "states_at_the_fermi_level_per_eV_per_atom": 0.39, "mean_states_per_eV_per_atom_in_ranges_from_the_fermi_level": {"−1.5 to 0 eV": 0.88, "−0.3 to 0 eV": 0.37, "0 to 0.3 eV": 0.5, "0 to 1.5 eV": 0.17}, "shares_at_the_fermi_level_percent": {"Br 4p": 56, "Mn 3d": 24, "Cl 3p": 19, "the rest": 1}, "states_at_the_fermi_level_per_eV_per_atom_of_its_element": {"Mn 3d": 0.37, "Br 4p": 0.44, "Cl 3p": 0.29}}, "ground_state": {"method": "r²SCAN+U+rVV10", "program": "our DFT code", "energy_above_hull_meV_per_atom": 111, "magnetic_order": "ferromagnetic"}, "notes_on_the_results": {"notes": ["Within 1.5 eV of the Fermi level the density of states, per eV and atom and averaged over about 0.1 eV, is highest (1.51) at −1.25 eV. Within 1.5 eV of the Fermi level it is lowest (0.000) at the upper end of that range.", "The remaining notes are on the crystal's structure and ground state.", "The electrons with a U may settle in several states, and this is the lowest that a search found in this cell.", "The crystal comes out as a metal with its U, which suits insulators: a U favours moments, and an order of charges or orbitals that would open a gap can be missed."]}, "run_times": {"this_property": ["Our DFT code, r²SCAN+U+rVV10 single point with density of states (16 atoms, 144 k-points, 726-point k-mesh for the density of states, spin-polarised): 68 s on 16 vCPUs (AMD EPYC)."]}}